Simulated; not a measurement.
{"formula": "NaBr", "space_group": "Fm-3m", "property": "an error bar on a formation energy", "method": {"name": "BEEF-vdW's ensemble, starting from the crystal as relaxed in r²SCAN+rVV10", "program": "VASP 6.6.1", "settings": {"compare": "elements"}, "run_in": "BEEF-vdW", "as_run": ["Energies in BEEF-vdW, by VASP. Each spread is one standard deviation over its ensemble of functionals, with the structures and densities held.", "The crystal was relaxed again in BEEF-vdW, and its volume grew by 7.5%."], "by_quantity": ["formation energy: BEEF-vdW, with its ensemble's spread"], "in_general": "The crystal, its elements and competing phases are relaxed in BEEF-vdW, a trained functional with an ensemble of variants (Wellendorff et al., 2012). Of our 124 nonmagnetic compounds, 65% had a measured enthalpy within one spread. BEEF-vdW's formation enthalpies were 0.18 eV per atom too shallow for insulators, 0.12 for carbides, nitrides and borides, and about right for intermetallics. The spread misses errors that all variants share, as in NiO. VASP gives the energies, their parts, forces and stresses, and ASE makes the ensemble's members from the parts. Our own scripts step the structures to their minima, take differences between phases, and work out the members' spread and shares."}, "notes": ["Energies in BEEF-vdW, by VASP. Each spread is one standard deviation over its ensemble of functionals, with the structures and densities held.", "It wasn't set against any competing phase."], "structure": {"cell": {"a": 5.897}, "sites": [["Na", "4a", 0, 0, 0], ["Br", "4b", 0.5, 0.5, 0.5]], "relaxed_in": "r²SCAN+rVV10", "starting_structure": "a measured one from the Crystallography Open Database"}, "values": {"formation_energy_in_BEEF-vdW_in_eV_per_atom": -1.641, "spread_of_the_formation_energy_over_BEEF-vdW's_ensemble_in_eV_per_atom": 0.159}, "notes_on_the_results": {"notes": ["The crystal was relaxed again in BEEF-vdW, and its volume grew by 7.5%.", "Formation energy: −1.641 eV per atom, with a spread of 0.159, from bcc Na (space group Im-3m) and solid Br₂ (space group Cmce)."], "on_the_method": {"uncertainty_of_the_calculation": {"formation energy": "0.16 eV per atom"}}}, "run_times": {"this_calculation": ["VASP, BEEF-vdW single point, 2 runs (2 atoms): 14 s (5×5×5 k-mesh, light settings) and 14 s (7×7×7 k-mesh) on 16 vCPUs.", "The learned potential PET-OMat, finite-difference Hessian to precondition DFT's relaxation (2 atoms): 9 s on 4 vCPUs (AMD EPYC).", "VASP, BEEF-vdW relaxation (2 atoms, 5×5×5 k-mesh, 4 steps): 38 s on 16 vCPUs (AMD EPYC).", "VASP, BEEF-vdW single point with its error ensemble, 3 runs: from 9 s (1 atom, 15×15×15 k-mesh) to 30 s (4 atoms, 144 k-points) on 16 vCPUs, summing to 51 s.", "Together these used 32 vCPU-minutes."]}}